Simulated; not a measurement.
{"formula": "Na2Y2B2TeO10", "space_group": "P2_1/c", "property": "Bader charges", "method": {"name": "r²SCAN, with Bader's analysis of the density", "program": "our DFT code", "known_error": "In our tests on over 100 crystals, our DFT code's and VASP's mean charges of an element differed by 0.01 e in the median, and by about 0.3 e at most, in perchlorates, where our DFT code's match a calculation with all the electrons."}, "notes": ["Sites are numbered by element in the order of the structure's list, and are given only where an element's atoms differ by 0.05 e or more.", "A Bader charge is not an oxidation state: in a salt it's usually smaller, and in an alloy it also counts how the atoms share the space.", "Our own script averages the atoms' charges, and gives any maximum of the density on a bond between two like atoms of a non-metal or metalloid to those atoms.", "The values leave out spin–orbit coupling.", "The remaining notes are on the crystal's structure and ground state.", "The gap in r²SCAN is typically 20 to 30% too narrow, by our tests."], "values": {"mean_charges_e": {"Na": 0.89, "Y": 2.3, "B": 2.41, "Te": 3.43, "O": -1.46}, "charges_of_unlike_sites_e": {"O1": -1.34, "O2": -1.33, "O3": -1.59, "O4": -1.47, "O5": -1.59}, "mean_basin_volumes_Å3": {"Na": 8.8, "Y": 12.3, "B": 1.5, "Te": 8.4, "O": 15.1}}, "structure": {"cell": {"a": 6.29, "b": 9.968, "c": 6.743, "beta": 104.03}, "sites": [["Na", "4e", 0.4122, 0.1098, 0.8331], ["Y", "4e", 0.1262, 0.6667, 0.0229], ["B", "4e", 0.3373, 0.1, 0.3708], ["Te", "2a", 0, 0, 0], ["O", "4e", 0.0086, 0.1492, 0.8237], ["O", "4e", 0.1595, 0.6156, 0.3639], ["O", "4e", 0.2013, 0.0609, 0.4907], ["O", "4e", 0.2914, 0.0592, 0.1635], ["O", "4e", 0.4824, 0.6751, 0.0589]], "relaxed_in": "r²SCAN", "starting_structure": "a measured one from the Crystallography Open Database"}, "ground_state": {"method": "r²SCAN", "program": "our DFT code", "energy_above_hull_meV_per_atom": 0, "magnetic_order": "none"}, "run_times": {"this_property": ["Our DFT code, r²SCAN single point with Bader charges (34 atoms, 96 k-points): 29 s on 16 vCPUs (AMD EPYC)."]}}